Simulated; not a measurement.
{"material": "amorphous SiO₂/largely crystalline HfO₂ with an oxide layer of Gd, at 3.6×10¹⁴ cations/cm²", "family": "thinner and thicker dipole layers between amorphous silica and largely crystalline hafnia", "design": {"dopant": "Gd", "codopant": null, "share": 50, "cations": 4}, "added_cations_1e14_per_cm2": {"Gd": 3.63}, "method": "Learned potentials made this structure. NEP89 quenched the two films, and PET-MAD relaxed them, and then, with every mass set to 25 u, melted the middle of the stack at 5000 K, held it at 3200 K for 4.5 ps, cooled it to 1400 K in 9 ps and then to 100 K, and relaxed it. r²SCAN in VASP at 420 eV (PAW, Γ point, dipole correction) then relaxed it for up to 12 steps, towards 0.12 eV/Å. Atoms tagged 0 stayed where the potentials put them, and those tagged 2 moved as one body. A threshold shift is the vacuum step of a blank, which is the same stack with a layer of HfO₂, less this stack's. The learned potential is poor for open 4f shells, so it melted Y in place of Gd, and only the DFT relaxation tells the two apart. There Gd is trivalent, with its 4f electrons held in the core, so their levels are left out of the gap. Our DFT code has no PAW file of Eu, Gd or Yb with 4f in the core, so VASP calculated these cells. The undoped ones are our DFT code's. The blank's layer has as many cations as this one. What HSE06 adds to the blank is taken from a blank with eight. No cell was tested for whether bonds still join the silica to the hafnia.", "check_against_measurements": "At this dose the method failed its check. With La, Al and Y, mean shifts from the blank were 0.165 V off, where predicting no shift gives 0.166, though the three came out in the measured order. From the stack with no layer, which wasn't the check's zero, they were 0.05 V off. The measured values were interpolated or scaled from other doses, and the other elements and quantities are unchecked at this one. Measured with Gd alone, in other stacks: about −0.35 V from a cap of unknown dose, though +0.11 V without the gate's silicon overlayer (Caraveo-Frescas et al., Applied Physics Letters, 2012).", "limits": "There is no silicon channel, gate metal or fixed charge, and the layer was put at the interface by hand. The potentials have no explicit long-range electrostatics. PET-MAD's energies favour large dipoles more than r²SCAN's do, so it probably exaggerates differences between layers. The slab's free faces can set its gap. The melt's height is fixed by an assumed volume for each oxide, which the added thickness mostly repeats.", "note": "This is one small glass. Its step scatters from glass to glass by 0.6 to 1.2 V, depending on the layer, so only the mean of many is a prediction. A state's shares are of its weight inside VASP's PAW spheres, and another division would give other shares.", "zero_of_the_shifts": "The blank only adds HfO₂ to HfO₂, which should shift nothing, yet its vacuum step lies 0.21 ± 0.05 V from that of the stack with no layer, for an unknown cause. So the zero of these shifts is unsure by about that much, and those from the blank were mostly more negative than the measured ones.", "threshold_shift_of_all_cells_V": {"mean": -0.266, "standard_error": 0.08, "cells": 127, "mean_from_the_stack_with_no_layer": -0.051}, "r2SCAN": {"vacuum_step_hafnia_less_silica_eV": -1.042, "slab_gap_eV": 4.243, "highest_filled_state_shares": {"O": 0.93, "Si": 0.0, "Hf": 0.05, "Gd": 0.01}, "lowest_empty_state_shares": {"O": 0.18, "Si": 0.0, "Hf": 0.78, "Gd": 0.04}, "threshold_shift_V": -0.386, "largest_force_left_eV_per_angstrom": 0.05, "dopants": {"Gd": {"effective_coordination_number": 5.22, "oxygen_bond_angstrom": 2.284, "share_of_its_oxygens_on_Si": 0.38, "share_of_its_oxygens_on_Hf": 0.69}}, "Si_O_Si_bridges": 45, "oxygens_on_one_Si": 6, "O_O_bonds": 0}, "structure_from_the_learned_potentials": {"cell_angstrom": [10.5, 10.5, 28.0], "elements": "O O O O O Si Si O O O O O O O Si O O Si O O O Si Si Si Si O O Si O O O Si O Si O O O O O O O Si O O O Si O Si O O Si Si O O Si O Si O O Si Si O O O Si O Si O O Si O Si O O O O Hf Hf O Hf Hf O O O O O O O O Hf O O Hf Hf O Hf O Hf Hf O O O Hf O Hf Hf O Hf O Hf O O O O Hf O Hf Hf O Hf O Hf O Hf O O O O O O O O O O O O O O O Hf Hf Hf O O O O Gd Gd O O O Gd Gd O", "tags": "0001000011000001111000010111010011111001001001101011111011010011100111102112122122111112222121222111112112221121221212221112111222121122212121121111111111", "positions_angstrom": [[8.595, 2.858, 5.255], [7.49, 2.323, 7.566], [4.572, 2.184, 7.85], [3.794, 6.288, 12.15], [8.938, 7.068, 8.507], [7.246, 3.088, 6.157], [4.482, 1.883, 6.261], [7.182, 4.684, 6.439], [7.427, 5.781, 14.68], [4.568, 0.077, 9.622], [0.291, 10.341, 7.92], [3.583, 8.041, 5.804], [9.866, 8.601, 6.214], [5.073, 6.066, 6.368], [10.054, 2.414, 5.858], [9.988, 4.633, 11.758], [2.033, 4.381, 11.921], [4.442, 1.692, 9.408], [2.969, 2.13, 10.046], [5.875, 2.416, 5.577], [7.478, 7.368, 6.405], [3.532, 6.531, 6.408], [8.811, 2.454, 8.488], [2.81, 7.567, 11.824], [6.568, 6.095, 6.942], [8.804, 3.687, 9.531], [2.118, 10.261, 10.384], [5.981, 2.804, 11.803], [2.935, 6.519, 7.928], [3.524, 4.927, 9.9], [10.207, 0.818, 5.52], [3.209, 9.513, 6.391], [4.752, 3.852, 12.114], [9.899, 0.082, 11.651], [10.368, 10.377, 13.187], [2.43, 1.471, 12.572], [8.896, 1.117, 9.344], [2.65, 5.409, 5.594], [6.499, 6.269, 8.563], [5.664, 2.309, 10.284], [4.184, 0.282, 6.016], [2.167, 3.931, 6.135], [0.946, 5.439, 9.655], [8.343, 9.506, 8.033], [10.048, 2.59, 7.468], [7.648, 6.924, 9.551], [6.038, 1.664, 12.934], [9.527, 10.202, 8.93], [7.994, 5.876, 10.714], [0.786, 3.398, 5.431], [3.627, 4.82, 11.517], [1.996, 1.235, 11.043], [10.036, 9.56, 10.34], [3.386, 8.096, 10.364], [0.861, 5.402, 11.27], [2.064, 4.099, 7.769], [3.321, 9.515, 9.586], [2.746, 8.642, 12.941], [1.741, 9.798, 5.796], [8.529, 4.386, 10.951], [8.673, 8.107, 7.238], [3.147, 9.31, 7.993], [1.276, 6.878, 11.734], [8.153, 8.14, 12.809], [7.393, 9.112, 11.768], [3.262, 2.797, 5.73], [2.335, 5.307, 8.84], [7.235, 8.295, 10.339], [5.952, 9.579, 12.355], [5.794, 0.161, 13.592], [8.247, 0.04, 11.734], [0.245, 10.005, 6.33], [3.867, 2.716, 22.678], [4.774, 2.663, 19.052], [4.927, 4.118, 16.92], [1.425, 2.715, 22.738], [8.803, 0.985, 18.58], [2.575, 4.465, 22.313], [9.075, 7.964, 20.724], [1.046, 9.738, 17.49], [10.486, 6.214, 21.214], [9.116, 9.72, 22.674], [5.093, 6.231, 19.139], [2.689, 9.38, 18.535], [1.478, 8.96, 15.777], [2.108, 1.163, 17.645], [5.106, 0.929, 17.091], [9.115, 2.719, 22.677], [6.674, 2.717, 22.731], [2.574, 0.964, 22.312], [6.355, 0.967, 20.913], [5.229, 8.388, 16.859], [7.821, 4.466, 22.305], [6.167, 2.672, 17.426], [1.425, 9.713, 22.737], [10.488, 2.716, 21.208], [9.077, 0.973, 20.72], [0.967, 2.742, 16.917], [3.805, 0.746, 18.635], [5.08, 9.737, 19.154], [7.035, 10.288, 14.663], [4.451, 0.084, 14.413], [2.574, 7.963, 22.314], [7.615, 9.794, 18.477], [8.31, 7.472, 14.644], [5.236, 6.217, 21.204], [6.35, 4.467, 20.914], [7.821, 7.966, 22.306], [0.145, 7.736, 17.728], [6.481, 9.881, 16.722], [3.827, 0.967, 20.726], [7.645, 4.032, 16.839], [6.674, 6.217, 22.73], [3.868, 9.719, 22.684], [8.854, 8.104, 18.468], [3.826, 7.971, 20.727], [4.18, 7.926, 18.455], [7.824, 0.967, 22.304], [1.103, 0.966, 20.922], [10.49, 9.714, 21.207], [7.51, 2.642, 18.986], [8.74, 4.266, 18.596], [2.126, 3.909, 17.963], [5.237, 2.716, 21.205], [9.264, 2.92, 14.337], [9.916, 6.389, 14.993], [10.165, 2.684, 18.915], [1.101, 4.467, 20.927], [1.427, 6.214, 22.745], [3.87, 6.217, 22.681], [10.132, 9.804, 19.106], [6.675, 9.717, 22.732], [2.964, 6.47, 17.686], [10.106, 0.785, 17.001], [9.072, 4.472, 20.722], [3.823, 4.47, 20.724], [9.116, 6.216, 22.685], [8.142, 8.463, 16.402], [1.103, 7.961, 20.925], [3.863, 4.68, 18.431], [5.236, 9.717, 21.208], [8.87, 4.584, 15.362], [0.325, 1.441, 11.172], [6.352, 7.968, 20.915], [1.071, 1.536, 15.122], [8.441, 6.216, 18.767], [9.168, 0.836, 14.973], [1.181, 6.229, 16.425], [10.091, 4.559, 17.085], [1.278, 4.166, 15.301], [7.652, 1.269, 16.752], [2.32, 10.269, 14.187], [0.969, 2.969, 13.553], [7.444, 3.554, 11.81]]}, "structure_after_r2SCAN": {"cell_angstrom": [10.5, 10.5, 28.0], "elements": "O O O O O Si Si O O O O O O O Si O O Si O O O Si Si Si Si O O Si O O O Si O Si O O O O O O O Si O O O Si O Si O O Si Si O O Si O Si O O Si Si O O O Si O Si O O Si O Si O O O O Hf Hf O Hf Hf O O O O O O O O Hf O O Hf Hf O Hf O Hf Hf O O O Hf O Hf Hf O Hf O Hf O O O O Hf O Hf Hf O Hf O Hf O Hf O O O O O O O O O O O O O O O Hf Hf Hf O O O O Gd Gd O O O Gd Gd O", "tags": "0001000011000001111000010111010011111001001001101011111011010011100111102112122122111112222121222111112112221121221212221112111222121122212121121111111111", "positions_angstrom": [[8.595, 2.858, 5.255], [7.49, 2.323, 7.566], [4.572, 2.184, 7.85], [3.822, 6.312, 12.148], [8.938, 7.068, 8.507], [7.246, 3.088, 6.157], [4.482, 1.883, 6.261], [7.182, 4.684, 6.439], [7.362, 5.827, 14.588], [4.58, 0.083, 9.619], [0.291, 10.341, 7.92], [3.583, 8.041, 5.804], [9.866, 8.601, 6.214], [5.073, 6.066, 6.368], [10.054, 2.414, 5.858], [9.996, 4.665, 11.738], [2.049, 4.427, 11.906], [4.448, 1.698, 9.402], [2.968, 2.138, 10.009], [5.875, 2.416, 5.577], [7.478, 7.368, 6.405], [3.532, 6.531, 6.408], [8.811, 2.454, 8.488], [2.845, 7.589, 11.804], [6.568, 6.095, 6.942], [8.813, 3.697, 9.519], [2.125, 10.264, 10.368], [5.989, 2.817, 11.789], [2.935, 6.519, 7.928], [3.528, 4.935, 9.896], [10.207, 0.818, 5.52], [3.209, 9.513, 6.391], [4.772, 3.873, 12.103], [9.912, 0.088, 11.607], [10.41, 10.364, 13.12], [2.43, 1.506, 12.526], [8.902, 1.118, 9.342], [2.65, 5.409, 5.594], [6.499, 6.269, 8.563], [5.666, 2.331, 10.27], [4.184, 0.282, 6.016], [2.167, 3.931, 6.135], [0.952, 5.474, 9.652], [8.343, 9.506, 8.033], [10.048, 2.59, 7.468], [7.645, 6.93, 9.546], [6.041, 1.671, 12.914], [9.527, 10.202, 8.93], [7.984, 5.884, 10.712], [0.786, 3.398, 5.431], [3.647, 4.846, 11.515], [1.997, 1.246, 11.004], [10.035, 9.538, 10.324], [3.404, 8.091, 10.334], [0.872, 5.443, 11.267], [2.064, 4.099, 7.769], [3.335, 9.518, 9.579], [2.814, 8.704, 12.877], [1.741, 9.798, 5.796], [8.534, 4.398, 10.938], [8.673, 8.107, 7.238], [3.147, 9.31, 7.993], [1.299, 6.911, 11.747], [8.184, 8.171, 12.734], [7.404, 9.143, 11.711], [3.262, 2.797, 5.73], [2.335, 5.307, 8.84], [7.235, 8.318, 10.294], [5.952, 9.601, 12.273], [5.797, 0.151, 13.534], [8.258, 0.075, 11.7], [0.245, 10.005, 6.33], [3.838, 2.705, 22.538], [4.755, 2.648, 18.929], [4.88, 4.07, 16.792], [1.397, 2.704, 22.598], [8.766, 0.972, 18.473], [2.546, 4.454, 22.173], [9.046, 7.953, 20.584], [1.012, 9.716, 17.414], [10.458, 6.203, 21.074], [9.087, 9.709, 22.534], [5.084, 6.211, 19.014], [2.696, 9.362, 18.377], [1.4, 8.938, 15.696], [2.088, 1.143, 17.534], [5.089, 0.902, 16.989], [9.086, 2.708, 22.536], [6.645, 2.706, 22.591], [2.545, 0.953, 22.172], [6.326, 0.956, 20.773], [5.254, 8.356, 16.756], [7.792, 4.455, 22.165], [6.129, 2.648, 17.322], [1.397, 9.702, 22.597], [10.46, 2.705, 21.068], [9.049, 0.962, 20.58], [0.957, 2.745, 16.852], [3.782, 0.722, 18.513], [5.059, 9.725, 19.024], [7.03, 10.234, 14.588], [4.467, 0.073, 14.368], [2.545, 7.952, 22.174], [7.599, 9.783, 18.381], [8.286, 7.486, 14.559], [5.208, 6.206, 21.064], [6.322, 4.456, 20.774], [7.793, 7.955, 22.166], [0.142, 7.72, 17.681], [6.47, 9.867, 16.646], [3.798, 0.956, 20.586], [7.581, 4.026, 16.746], [6.646, 6.206, 22.59], [3.839, 9.708, 22.544], [8.837, 8.09, 18.357], [3.797, 7.96, 20.587], [4.18, 7.903, 18.336], [7.795, 0.956, 22.164], [1.074, 0.955, 20.782], [10.461, 9.703, 21.067], [7.484, 2.63, 18.878], [8.706, 4.246, 18.473], [2.097, 3.917, 17.9], [5.208, 2.705, 21.065], [9.222, 2.95, 14.275], [9.855, 6.358, 14.878], [10.136, 2.678, 18.784], [1.072, 4.456, 20.787], [1.399, 6.203, 22.604], [3.841, 6.206, 22.54], [10.106, 9.796, 18.995], [6.646, 9.706, 22.592], [2.982, 6.456, 17.577], [10.089, 0.753, 16.927], [9.043, 4.462, 20.581], [3.795, 4.46, 20.584], [9.087, 6.205, 22.545], [8.172, 8.475, 16.313], [1.074, 7.95, 20.785], [3.854, 4.669, 18.309], [5.207, 9.706, 21.068], [8.766, 4.597, 15.271], [0.327, 1.446, 11.114], [6.324, 7.957, 20.775], [1.0, 1.553, 15.059], [8.438, 6.198, 18.608], [9.17, 0.818, 14.892], [1.169, 6.208, 16.327], [10.039, 4.523, 16.943], [1.354, 4.151, 15.256], [7.627, 1.255, 16.662], [2.315, 10.3, 14.165], [0.936, 3.011, 13.49], [7.457, 3.554, 11.792]]}, "run_times": ["melt and quench of 2 cells with the learned potential PET-MAD, 64 runs (154 atoms): 1,945 to 4,539 s each on 4 vCPUs (AMD EPYC, Intel Xeon).", "r²SCAN relaxation in VASP, 128 runs (154 atoms): 628 to 22,147 s each on 16 vCPUs (AMD EPYC, Intel Xeon).", "HSE06 single point in VASP, 4 runs (154 atoms): 990 to 1,889 s each on 16 vCPUs (AMD EPYC)."]}